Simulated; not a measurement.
{"formula": "Rb2LiLa(BO3)2", "space_group": "P2_1/c", "property": "effective masses", "method": {"name": "r²SCAN without spin–orbit coupling or phonons, as the bare bands' conductivity masses, averaged over each edge's carriers at 300 K", "program": "The DFT code and BoltzTraP2 26.3.1", "known_error": "We have no test on bands as narrow as its holes', whose masses depend strongly on the functional, and whose real carriers often hop as small polarons, while in our tests the electrons' masses of 12 semiconductors were 8% off HSE06's."}, "notes": ["A carrier's mass is the harmonic mean over directions.", "The distance to the next band is the least at one k-point, among the states within 0.1 eV of the edge.", "The remaining notes are on the crystal's structure and ground state.", "The gap in r²SCAN is typically 20 to 30% too narrow, by our tests."], "values": {"electron_mass_mₑ": 0.61, "electron_masses_by_direction_mₑ": {"at 8° from the normal to the ab plane": 0.54, "along b": 0.64, "at 8° from a": 0.67}, "electron_density_of_states_mass_mₑ": 0.6, "effective_density_of_conduction_states_at_300_K_per_cm3": 1.2e+19, "conduction_bottom_at": "Γ", "distance_to_the_next_conduction_band_eV": 0.56, "hole_mass_mₑ": 3.8, "hole_masses_by_direction_mₑ": {"along a": 2.1, "along b": 6.0, "normal to the ab plane": 7.2}, "hole_density_of_states_mass_mₑ": 4.4, "effective_density_of_valence_states_at_300_K_per_cm3": 2.3e+20, "valence_top_at": "Γ", "distance_to_the_next_valence_band_eV": 0.0}, "structure": {"cell": {"a": 7.233, "b": 9.775, "c": 10.201, "beta": 90.81}, "sites": [["Rb", "4e", 0.18, 0.0774, 0.0808], ["Rb", "4e", 0.2548, 0.0895, 0.4569], ["Li", "4e", 0.0583, 0.1544, 0.756], ["La", "4e", 0.3562, 0.7336, 0.2601], ["B", "4e", 0.1765, 0.7279, 0.0048], ["B", "4e", 0.3458, 0.0659, 0.7695], ["O", "4e", 0.087, 0.6817, 0.8939], ["O", "4e", 0.0873, 0.7172, 0.61], ["O", "4e", 0.1956, 0.5152, 0.2981], ["O", "4e", 0.3177, 0.2044, 0.7473], ["O", "4e", 0.3693, 0.7196, 0.0097], ["O", "4e", 0.4805, 0.5093, 0.7423]], "relaxed_in": "r²SCAN", "starting_structure": "a measured one from the Crystallography Open Database"}, "ground_state": {"method": "r²SCAN", "program": "dft", "energy_above_hull_meV_per_atom": 0, "magnetic_order": "none"}, "run_times": {"this_property": ["r²SCAN single point with band energies, 5 runs (48 atoms, 16 k-points): from 25 s (bands at 26 k-points) to 1.9 min (bands at 320 k-points) on 16 vCPUs (AMD EPYC), summing to 7.0 min.", "BoltzTraP2, band interpolation and Boltzmann transport (48 atoms, 10 bands, 434 irreducible k-points): 4 s on 4 vCPUs (AMD EPYC).", "Together these used 1.9 vCPU-hours."]}}